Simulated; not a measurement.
{"formula": "Lu3Ga5O12", "space_group": "Ia-3d", "property": "vacancy", "of": {"defect": "O vacancy", "charge": 0}, "method": {"name": "r²SCAN supercell, relaxed in a fixed cell", "program": "dft", "known_error": "In 25 pure metals the vacancy's energy was 0.3 eV from the measured one on average and up to 1.1 eV off, and O's in twelve oxides 0.8 eV and up to 1.9; no alloy or metallic compound was checked, and of magnetic compounds only two oxides, whose O vacancies were 0.3 and 0.9 eV too high."}, "notes": ["It is in a supercell of 80 atoms that repeats every 10.5 Å.", "In the compound the chemical potential of O is at most its element's, and wherever it is lower, the vacancy costs less by as much.", "Only the neutral defect was calculated, though in a crystal with a gap a charged one may cost less.", "The remaining notes are on the crystal's structure and ground state.", "The gap in r²SCAN is typically 20 to 30% too narrow, by our tests."], "structure": {"cell": {"a": 12.172}, "sites": [["Lu", "24c", 0.125, 0, 0.25], ["Ga", "16a", 0, 0, 0], ["Ga", "24d", 0.375, 0, 0.25], ["O", "96h", 0.0266, 0.0569, 0.6505]], "relaxed_in": "r²SCAN", "starting_structure": "a calculated one from the Materials Project"}, "values": {"formation_energy_with_its_atom_put_in_its_element_eV": 4.91, "the_same_with_no_atom_moved_eV": 5.61, "element_as": "O₂ molecules", "change_of_net_moment_muB": 0.0}, "ground_state": {"method": "r²SCAN", "program": "dft", "energy_above_hull_meV_per_atom": 0, "magnetic_order": "none"}, "notes_on_the_results": {"notes": ["Relaxing moves the nearest atoms: 2 Ga by 0.04 to 0.35 Å inwards. The only distance that shortens by 0.4 Å or more, to under 3.6 Å, is Ga–Ga, from 3.40 to 2.99 Å.", "The crystal's gap in r²SCAN is 4.05 eV, and the vacancy leaves 2.0 electrons in it, about 1.7 eV above the valence band.", "A learned potential (PET-OMat) gave DFT its first guess, and found no other low minimum by pushing the atoms around this vacancy. From the undistorted crystal, DFT reached the same energy."]}, "run_times": {"this_property": ["The learned potential PET-OMat, relaxations of a supercell with a vacancy (79 atoms, 1 defect position): 56 s on 16 vCPUs (AMD EPYC).", "r²SCAN relaxation in a fixed cell, 3 runs (2×2×2 k-mesh): from 33 s (80 atoms, 5 steps) to 59 s (79 atoms, 7 steps) on 16 vCPUs (AMD EPYC), summing to 2.2 min.", "r²SCAN single point, 7 runs: from 17 s (80 atoms, 3×3×3 k-mesh) to 74 s (79 atoms, 3×3×3 k-mesh) on 16 vCPUs (AMD EPYC), summing to 4.8 min.", "r²SCAN single point (80 atoms, 2×2×2 k-mesh): 28 s on 4 vCPUs (AMD EPYC).", "Together these used 2.1 vCPU-hours.", "Its runs, timed or not, include those on the perfect crystal, but not any shared ones behind its element's energy."]}}